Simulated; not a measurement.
{"formula": "Ni3Pd2AuSe8", "space_group": "R3m", "property": "magnetic ordering temperature, exchange couplings and magnons", "method": {"name": "r²SCAN linear response, with a classical Monte Carlo", "program": "The DFT code and UppASD 6.0.2"}, "notes": ["The spins are turned slightly, with all the electrons free to relax, and the energy is mapped on E = −Σ J e·e over pairs of unit vectors, so a positive J favours parallel spins.", "The Curie–Weiss temperature is much rougher than an ordering temperature, and can have the wrong sign where couplings compete.", "A coupling's neighbours are the number of such pairs that an atom of its first site has, on average.", "An element's sites are numbered as they come in the structure.", "The values leave out spin–orbit coupling.", "The remaining notes are on the crystal's structure and ground state.", "Without a U, r²SCAN can turn an insulating sulfide or selenide with moments into a metal, as r²SCAN did GaV₄S₈ in our tests, though most such metals had no gap in HSE06 either."], "caution": "Some of these results are doubtful; see the notes after them.", "values": {"curie_temperature_K": 128, "mean_field_temperature_K": 160, "curie_weiss_temperature_K": 160, "model_keeps_the_order": true, "magnon_bandwidth_meV": 271, "mean_spins_with_what_they_induce_μB": {"Ni": 0.48}, "chief_couplings": [{"pair": "Ni–Ni", "distance_Å": 3.58, "neighbours": 2, "J_meV": 0.59}, {"pair": "Ni–Ni", "distance_Å": 3.64, "neighbours": 2, "J_meV": 0.38}, {"pair": "Ni–Ni", "distance_Å": 6.45, "neighbours": 4, "J_meV": -0.55}, {"pair": "Ni–Ni", "distance_Å": 7.23, "neighbours": 2, "J_meV": 7.7}, {"pair": "Ni–Ni", "distance_Å": 7.23, "neighbours": 4, "J_meV": 1.96}, {"pair": "Ni–Ni", "distance_Å": 7.39, "neighbours": 4, "J_meV": 4.12}, {"pair": "Ni–Ni", "distance_Å": 7.39, "neighbours": 2, "J_meV": 0.03}, {"pair": "Ni–Ni", "distance_Å": 8.22, "neighbours": 4, "J_meV": 1.14}, {"pair": "Ni–Ni", "distance_Å": 8.24, "neighbours": 4, "J_meV": 0.98}, {"pair": "Ni–Ni", "distance_Å": 14.45, "neighbours": 2, "J_meV": -0.64}, {"pair": "Ni–Ni", "distance_Å": 14.45, "neighbours": 4, "J_meV": 0.03}]}, "structure": {"cell": {"a": 7.225, "c": 18.318}, "sites": [["Ni", "9b", 0.1652, 0.8348, 0], ["Pd", "3a", 0, 0, 0.166], ["Pd", "3a", 0, 0, 0.7955], ["Au", "3a", 0, 0, 0.5345], ["Se", "3a", 0, 0, 0.3988], ["Se", "3a", 0, 0, 0.9311], ["Se", "9b", 0.1494, 0.8506, 0.2585], ["Se", "9b", 0.1813, 0.8187, 0.7421]], "relaxed_in": "r²SCAN", "starting_structure": "a calculated one from the Alexandria database"}, "ground_state": {"method": "r²SCAN", "program": "dft", "energy_above_hull_meV_per_atom": 34, "magnetic_order": "ferromagnetic", "kind_of_order_is_decided_in_this_method": false}, "notes_on_the_results": {"notes": ["In this calculation it is a metal. The moment on Pd2 (0.11 μB) counts as induced, and not as a spin. Induced moments are by Hirshfeld's partitioning.", "All of one atom's couplings add up to: Ni +41.3 meV. The model fades them out between 12 and 24 Å, and each sum is of the faded ones, though the chief couplings are given whole.", "In the model this order is stable against every small turn, so no spiral, canting or other order lies lower.", "Moments this small change their size as they turn, which the model leaves out, so the temperatures may be wrong by a factor of two or more.", "The magnons are from linear spin-wave theory without anisotropy, and the stiffness D of ħω = Dq² is 1150 meV Å². That is an exchange stiffness A of 2.4 pJ/m. But the long waves depend too much on distant couplings for that to be given as a value. The higher magnons would be broadened by the electrons' spin flips. The model holds these small moments at a fixed size, so its magnons may be far off.", "The response is on a k-mesh of 343 points, with a smearing of 0.1 eV.", "A metal's distant couplings converge slowly. In our test on 142 metals of up to 16 atoms, by the force theorem, a k-mesh 1.5 times as fine, with the couplings faded out by 36 Å, changed the mean-field temperature by a median 1%. It changed those stiffnesses and magnon speeds that we would give as values by a median 3%, and one in ten by over 14%, and it reversed the order's stability against small turns in 9 of the metals.", "The remaining notes are on the crystal's structure and ground state.", "The magnetic order is undecided, since the lowest states are too close to rank with confidence. DFT often gives a metal weak moments that the real one lacks, so this one's may not be real."]}, "run_times": {"this_property": ["r²SCAN single point (14 atoms, 4×4×4 k-mesh, spin-polarised, light settings): 36 s on 4 vCPUs (Intel Xeon).", "r²SCAN single point with exchange couplings (14 atoms, 7×7×7 k-mesh, spin-polarised): 9.6 min on 16 vCPUs (Intel Xeon).", "UppASD, classical Heisenberg Monte Carlo temperature scan with the model's ground state and spin waves (3 spins and 912 couplings per cell, supercells of some thousands of spins): 5.3 min on 2 vCPUs (AMD EPYC).", "Together these used 2.8 vCPU-hours."]}}